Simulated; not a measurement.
{"material": "amorphous Mg₀.₅Si₀.₅O₁.₂₉N₀.₁₄ on monolayer WS₂", "family": "amorphous insulators on monolayer channels", "design": {"channel": "WS2", "host": "Si", "guest": "Mg", "share": 0.5, "nitrogen": 0.1}, "what": "one periodic stack of amorphous Mg₀.₅Si₀.₅O₁.₂₉N₀.₁₄ and monolayer WS₂, with two interfaces", "formula": "Mg28W12H8N8O76S24Si28", "method": "A stack is periodic, with one perfect trigonal prismatic sheet of 12 formula units between the two faces of a film of the insulator. The film was melted and quenched alone by the learned potential PET-MAD, with every mass set to 25 u, and four hydrogens on each face, which extra anions balance (two H₂O in an oxide). Restraints kept it within 21 Å, the anions apart, and each hydrogen on an anion near its face. That potential, with D3's dispersion, laid the sheet on the film and set the stack's height. Then r²SCAN+rVV10 relaxed its atoms for up to about eight steps at Γ, and r²SCAN at one other k-point lined up the sheet and the film's middle by the potentials at their atoms. The insulator's edges are medians over 6 cells of the glass alone, which PET-MAD quenched and r²SCAN relaxed. They are from PBE0 with 1/ε∞ of exact exchange, in one snapshot of PET-MAD's zero-point and 300 K vibrations. The sheet is cut from the 2H crystal, as r²SCAN+rVV10 relaxes that. Its edges are the free sheet's in HSE06, each moved as spin–orbit coupling moves r²SCAN's. The code is our DFT code, but for the crystal, the spin–orbit shifts and the glass's ε∞, which are VASP's.", "check_against_measurements": {"summary": "This method failed its check, against 20 barriers for holes by photoemission on MoS₂ and WS₂ of one or more layers. A change of insulator was 1.31 eV off (root mean square), where 0.5 was allowed and predicting no change gives 1.28. The values were 1.0 eV off, and the worst, one each of TiO₂ and ZnO, 2.5 eV. Three changes of channel on silica were 0.95 eV off, against 0.57. Six conduction edges by internal photoemission were from 0.4 eV too low to 1.4 eV too high. These figures are from before hydrogen was tethered to the anions in the melt. The channel's gap, which the barrier for electrons subtracts, is unchecked, as are the density, the permittivity and the bonds.", "properties": {}}, "caveats": ["The barriers rest on the dipoles of the film's faces, which the potential and the assumed amount of hydrogen set, and the standard errors leave that out. The potential feels no long-range field, and nothing keeps a film unpolarised. So a stack's barriers are for the film's middle, between faces whose own can differ by 2 eV. An insulator that is grown on a sheet may meet it quite differently, and its screening of the sheet's gap isn't included.", "A stack has a gap if r²SCAN gives it over 0.3 eV at its one k-point. The others are averaged in, and the mean is unsound if they are the majority.", "By our own rule, a cell is partly crystallised if its cations' strongest Bragg peak is over half a perfect crystal's. Glassy ones have 0.15 to 0.4 of it, and some lie between.", "The hybrid's gaps of these glasses can miss those of real films by about 2 eV either way. Silica's is 9.9 eV against a measured 8.9 (Afanas'ev and Stesmans, 2000).", "The quick quench leaves defects in some films, such as molecules of water, or silicon with under four anions."], "against_photoemission": "This very pair wasn't compared. In the check's SiO₂ on monolayer WS₂, the barrier for holes is 0.97 eV above one group's measured value. In the check's SiO₂ on multilayer WS₂, the insulator's conduction edge over the channel's valence edge is 0.59 eV above one group's measured value, and the barrier for holes is 0.85 eV above one group's measured value. Nitrogen moves the valence edge, and this design may miss by another amount.", "this_stack": {"electron_barrier_ev": 3.044, "hole_barrier_ev": 1.566, "r2scan_gap_at_one_k_point_ev": 1.404}, "mean_of_all_stacks": {"electron_barrier_ev": 1.965, "hole_barrier_ev": 2.645, "percent_with_a_gap": 87.5}, "partly_crystallised": false, "strongest_bragg_peak_of_the_cations": 0.228, "closest_pair_across_without_hydrogen": {"atoms": "S–O", "angstrom": 2.97}, "hydrogens_on_no_anion": 0, "oxygens_with_two_or_more_hydrogens": 1, "silicons_with_under_four_anions": 0, "quench_ps": 15.3, "structure_from_learned_potential": {"lattice_angstrom": [[10.97, 0.0, 0.0], [-5.485, 9.5, 0.0], [0.0, 0.0, 27.094]], "sites_fractional": [["W", 0.159, 0.6574, 0.0477], ["S", 0.8258, 0.3244, 0.9901], ["S", 0.8265, 0.3233, 0.1044], ["W", 0.3254, 0.9898, 0.048], ["S", 0.9921, 0.6569, 0.99], ["S", 0.9924, 0.6573, 0.1054], ["W", 0.1589, 0.1564, 0.0482], ["S", 0.8253, 0.8227, 0.9903], ["S", 0.8256, 0.8236, 0.1054], ["W", 0.3256, 0.4909, 0.0485], ["S", 0.993, 0.1568, 0.9903], ["S", 0.9913, 0.1565, 0.1048], ["W", 0.4923, 0.8237, 0.0477], ["S", 0.1599, 0.4905, 0.9903], ["S", 0.1582, 0.4905, 0.1054], ["W", 0.4924, 0.324, 0.0486], ["S", 0.1595, 0.9909, 0.9903], ["S", 0.1589, 0.9902, 0.1056], ["W", 0.6588, 0.657, 0.0481], ["S", 0.3248, 0.324, 0.9916], ["S", 0.3251, 0.3237, 0.1061], ["W", 0.8247, 0.9895, 0.0477], ["S", 0.492, 0.6559, 0.9904], ["S", 0.4925, 0.6579, 0.1056], ["W", 0.6587, 0.1563, 0.0477], ["S", 0.3258, 0.8238, 0.9901], ["S", 0.3257, 0.8236, 0.1055], ["W", 0.826, 0.491, 0.0479], ["S", 0.4917, 0.1571, 0.9908], ["S", 0.4927, 0.1573, 0.1056], ["W", 0.9926, 0.8237, 0.0478], ["S", 0.6588, 0.4903, 0.9908], ["S", 0.6594, 0.491, 0.1058], ["W", 0.9929, 0.3239, 0.0474], ["S", 0.6588, 0.9902, 0.9899], ["S", 0.6587, 0.9903, 0.1054], ["O", 0.0679, 0.0295, 0.6948], ["O", 0.5243, 0.4243, 0.8092], ["Si", 0.7127, 0.0375, 0.3872], ["Si", 0.1973, 0.6689, 0.7296], ["N", 0.7645, 0.7191, 0.7265], ["Mg", 0.1586, 0.5138, 0.5878], ["N", 0.8599, 0.0251, 0.3969], ["Mg", 0.0395, 0.9948, 0.6256], ["O", 0.8769, 0.8268, 0.5235], ["Mg", 0.0029, 0.2013, 0.5687], ["Si", 0.426, 0.5271, 0.273], ["Si", 0.4743, 0.1863, 0.5133], ["O", 0.4633, 0.0181, 0.3104], ["O", 0.0767, 0.2526, 0.4404], ["Mg", 0.0961, 0.4041, 0.4878], ["O", 0.3988, 0.6128, 0.4808], ["Mg", 0.2831, 0.9475, 0.4456], ["Si", 0.8062, 0.9227, 0.5393], ["Si", 0.676, 0.4985, 0.5357], ["Si", 0.8155, 0.3985, 0.4995], ["O", 0.3518, 0.8255, 0.4736], ["Mg", 0.3763, 0.3665, 0.7607], ["O", 0.838, 0.5206, 0.7812], ["O", 0.4476, 0.7686, 0.8446], ["Si", 0.2846, 0.2979, 0.5655], ["O", 0.2926, 0.6521, 0.6866], ["Mg", 0.2859, 0.974, 0.8094], ["Si", 0.659, 0.7779, 0.712], ["Si", 0.8316, 0.5639, 0.4073], ["Mg", 0.6383, 0.1718, 0.7998], ["O", 0.8197, 0.4573, 0.2043], ["O", 0.5672, 0.712, 0.3939], ["O", 0.0908, 0.3735, 0.3552], ["Si", 0.5171, 0.7602, 0.3463], ["N", 0.8193, 0.4191, 0.4362], ["O", 0.0403, 0.9875, 0.4511], ["O", 0.8364, 0.4265, 0.6549], ["N", 0.6824, 0.5447, 0.3811], ["Mg", 0.0505, 0.302, 0.2831], ["O", 0.1248, 0.7539, 0.7008], ["O", 0.1823, 0.3485, 0.5376], ["Mg", 0.4608, 0.0425, 0.6142], ["Si", 0.1667, 0.1047, 0.7409], ["O", 0.2333, 0.8676, 0.8701], ["O", 0.125, 0.9756, 0.7785], ["O", 0.1942, 0.7806, 0.2944], ["O", 0.1022, 0.2857, 0.2116], ["O", 0.8813, 0.7176, 0.4379], ["Mg", 0.4918, 0.6361, 0.5448], ["O", 0.2472, 0.911, 0.3755], ["Mg", 0.4922, 0.54, 0.4364], ["O", 0.4438, 0.1398, 0.4551], ["O", 0.6392, 0.0451, 0.4374], ["O", 0.4046, 0.4397, 0.591], ["O", 0.4868, 0.4375, 0.3018], ["O", 0.9721, 0.4383, 0.2788], ["O", 0.9985, 0.3352, 0.614], ["O", 0.7278, 0.9372, 0.6922], ["Si", 0.1213, 0.7793, 0.6402], ["Mg", 0.5445, 0.504, 0.6422], ["Mg", 0.0183, 0.3074, 0.7552], ["O", 0.6156, 0.2313, 0.7305], ["O", 0.0772, 0.5103, 0.7433], ["O", 0.3605, 0.6629, 0.5942], ["O", 0.083, 0.6428, 0.6065], ["N", 0.6356, 0.8588, 0.5456], ["O", 0.1279, 0.1541, 0.3616], ["O", 0.4707, 0.2018, 0.6465], ["O", 0.1675, 0.2508, 0.7588], ["O", 0.3418, 0.1745, 0.7338], ["Mg", 0.0574, 0.7974, 0.3405], ["O", 0.5272, 0.4159, 0.7082], ["Si", 0.5336, 0.3142, 0.8472], ["O", 0.3337, 0.4002, 0.3993], ["Si", 0.3242, 0.8763, 0.3316], ["O", 0.4676, 0.3282, 0.8988], ["Si", 0.9814, 0.8354, 0.4798], ["Mg", 0.8755, 0.5802, 0.6085], ["O", 0.8538, 0.2969, 0.7972], ["O", 0.5445, 0.6862, 0.6626], ["Si", 0.8611, 0.4345, 0.8266], ["O", 0.8925, 0.0667, 0.5019], ["O", 0.2518, 0.9048, 0.6119], ["O", 0.9646, 0.6094, 0.3692], ["O", 0.3595, 0.2299, 0.5309], ["O", 0.8524, 0.5518, 0.5278], ["O", 0.8756, 0.2468, 0.703], ["O", 0.686, 0.5438, 0.5931], ["O", 0.4509, 0.5188, 0.2139], ["Mg", 0.0013, 0.4603, 0.3927], ["O", 0.5986, 0.5572, 0.5015], ["Si", 0.4945, 0.2498, 0.7017], ["Si", 0.9666, 0.0406, 0.3425], ["O", 0.5671, 0.2759, 0.3458], ["O", 0.1663, 0.5537, 0.4327], ["Mg", 0.6914, 0.9563, 0.6197], ["O", 0.5215, 0.6869, 0.2951], ["Mg", 0.2129, 0.786, 0.5471], ["Mg", 0.6245, 0.2296, 0.4194], ["Si", 0.6198, 0.444, 0.3304], ["Mg", 0.8572, 0.4135, 0.7273], ["N", 0.0028, 0.5267, 0.8619], ["N", 0.2928, 0.7739, 0.7774], ["Si", 0.8186, 0.4085, 0.2608], ["Si", 0.4664, 0.8206, 0.7852], ["O", 0.6327, 0.9256, 0.3429], ["O", 0.1757, 0.6006, 0.5218], ["O", 0.9368, 0.8789, 0.3409], ["O", 0.8806, 0.0004, 0.5921], ["Si", 0.1745, 0.3094, 0.3865], ["Si", 0.6073, 0.1682, 0.3164], ["O", 0.9798, 0.7922, 0.6376], ["Mg", 0.9718, 0.8291, 0.7208], ["O", 0.6964, 0.2384, 0.2672], ["Si", 0.9668, 0.0844, 0.4481], ["O", 0.7151, 0.1471, 0.6288], ["O", 0.6995, 0.3494, 0.8531], ["Si", 0.4208, 0.7284, 0.6472], ["O", 0.3641, 0.7536, 0.3477], ["Si", 0.2802, 0.6551, 0.4733], ["O", 0.9079, 0.3307, 0.515], ["O", 0.4949, 0.8986, 0.6485], ["O", 0.7206, 0.1763, 0.3587], ["O", 0.4596, 0.1542, 0.8264], ["Mg", 0.1959, 0.6882, 0.8464], ["Mg", 0.1709, 0.5878, 0.2989], ["O", 0.5301, 0.7362, 0.7545], ["Mg", 0.6683, 0.0743, 0.7061], ["Mg", 0.7675, 0.7675, 0.385], ["Mg", 0.5471, 0.9444, 0.5002], ["O", 0.1642, 0.1713, 0.5973], ["O", 0.4688, 0.0509, 0.5413], ["O", 0.9315, 0.1038, 0.2963], ["Mg", 0.6815, 0.544, 0.7627], ["Si", 0.8578, 0.2904, 0.6456], ["O", 0.1229, 0.8396, 0.495], ["O", 0.7503, 0.4879, 0.2914], ["O", 0.5767, 0.9859, 0.7755], ["O", 0.2626, 0.4815, 0.2782], ["N", 0.6399, 0.3294, 0.5191], ["H", 0.194, 0.3557, 0.1997], ["H", 0.0545, 0.2195, 0.1851], ["H", 0.5348, 0.5193, 0.2032], ["H", 0.8534, 0.4201, 0.1788], ["H", 0.4584, 0.2614, 0.9237], ["H", 0.1978, 0.8878, 0.8994], ["H", 0.5251, 0.7729, 0.8626], ["H", 0.9851, 0.5054, 0.8985]]}, "structure_after_r2scan": {"lattice_angstrom": [[10.97, 0.0, 0.0], [-5.485, 9.5, 0.0], [0.0, 0.0, 27.094]], "sites_fractional": [["W", 0.1404, 0.643, 0.0462], ["S", 0.8072, 0.3098, 0.9882], ["S", 0.8073, 0.308, 0.1035], ["W", 0.3065, 0.9753, 0.0465], ["S", 0.9734, 0.6428, 0.9884], ["S", 0.9742, 0.6432, 0.1043], ["W", 0.14, 0.1423, 0.0467], ["S", 0.8066, 0.8086, 0.9884], ["S", 0.8068, 0.8093, 0.1043], ["W", 0.307, 0.4765, 0.0467], ["S", 0.9739, 0.1422, 0.9883], ["S", 0.9723, 0.1417, 0.1039], ["W", 0.4736, 0.8093, 0.0461], ["S", 0.141, 0.4765, 0.9883], ["S", 0.1398, 0.4763, 0.1043], ["W", 0.4738, 0.3098, 0.0468], ["S", 0.1403, 0.9761, 0.9885], ["S", 0.1401, 0.9755, 0.1045], ["W", 0.6402, 0.6424, 0.0465], ["S", 0.3058, 0.3094, 0.9894], ["S", 0.3067, 0.3095, 0.1048], ["W", 0.8063, 0.9753, 0.0461], ["S", 0.4736, 0.6421, 0.9884], ["S", 0.4738, 0.6436, 0.1042], ["W", 0.6404, 0.1421, 0.0461], ["S", 0.3068, 0.8092, 0.9883], ["S", 0.3071, 0.809, 0.1043], ["W", 0.8072, 0.4763, 0.0465], ["S", 0.473, 0.142, 0.989], ["S", 0.474, 0.1423, 0.1043], ["W", 0.9735, 0.8092, 0.0464], ["S", 0.6408, 0.4762, 0.9889], ["S", 0.6407, 0.4763, 0.1047], ["W", 0.974, 0.3093, 0.046], ["S", 0.6401, 0.9756, 0.988], ["S", 0.64, 0.9757, 0.1041], ["O", 0.0738, 0.0343, 0.6954], ["O", 0.5291, 0.4282, 0.8102], ["Si", 0.7179, 0.0417, 0.3873], ["Si", 0.2028, 0.6743, 0.7292], ["N", 0.7677, 0.7199, 0.7254], ["Mg", 0.1646, 0.5185, 0.5879], ["N", 0.8665, 0.0315, 0.3966], ["Mg", 0.0445, 0.9998, 0.6262], ["O", 0.8829, 0.8318, 0.5235], ["Mg", 0.0082, 0.2066, 0.5695], ["Si", 0.4285, 0.5294, 0.2743], ["Si", 0.4795, 0.1921, 0.5136], ["O", 0.4676, 0.0212, 0.3109], ["O", 0.0836, 0.2569, 0.4405], ["Mg", 0.1019, 0.4083, 0.4883], ["O", 0.4016, 0.6143, 0.4816], ["Mg", 0.29, 0.9533, 0.4465], ["Si", 0.8116, 0.9274, 0.5394], ["Si", 0.6817, 0.5036, 0.5362], ["Si", 0.8205, 0.4027, 0.5003], ["O", 0.3584, 0.8298, 0.4732], ["Mg", 0.3813, 0.3712, 0.7613], ["O", 0.8437, 0.5258, 0.7828], ["O", 0.4467, 0.7696, 0.8445], ["Si", 0.2902, 0.3031, 0.5662], ["O", 0.2969, 0.6557, 0.6863], ["Mg", 0.293, 0.9781, 0.8078], ["Si", 0.6634, 0.7812, 0.7119], ["Si", 0.8369, 0.5671, 0.4072], ["Mg", 0.6447, 0.1758, 0.8004], ["O", 0.8223, 0.4546, 0.2033], ["O", 0.5735, 0.7177, 0.3951], ["O", 0.0938, 0.3766, 0.3554], ["Si", 0.5226, 0.7645, 0.3473], ["N", 0.8239, 0.4229, 0.4367], ["O", 0.0453, 0.9911, 0.4507], ["O", 0.8424, 0.432, 0.6559], ["N", 0.6887, 0.5489, 0.3807], ["Mg", 0.0513, 0.3052, 0.2844], ["O", 0.1278, 0.7569, 0.7009], ["O", 0.1877, 0.3541, 0.5385], ["Mg", 0.4658, 0.0479, 0.6143], ["Si", 0.1711, 0.1079, 0.742], ["O", 0.234, 0.8717, 0.8693], ["O", 0.1282, 0.9788, 0.7797], ["O", 0.1999, 0.7846, 0.2949], ["O", 0.0973, 0.2884, 0.2116], ["O", 0.8884, 0.7216, 0.4378], ["Mg", 0.4979, 0.6414, 0.5453], ["O", 0.252, 0.9141, 0.3764], ["Mg", 0.4959, 0.5437, 0.4374], ["O", 0.4497, 0.1466, 0.4552], ["O", 0.6439, 0.0489, 0.4373], ["O", 0.4093, 0.4448, 0.5923], ["O", 0.4879, 0.4383, 0.3026], ["O", 0.9741, 0.441, 0.2784], ["O", 0.005, 0.3408, 0.6151], ["O", 0.7327, 0.9413, 0.6928], ["Si", 0.1258, 0.7836, 0.6403], ["Mg", 0.5507, 0.5098, 0.6432], ["Mg", 0.0238, 0.3122, 0.7567], ["O", 0.6201, 0.2348, 0.7314], ["O", 0.0842, 0.5166, 0.7448], ["O", 0.3658, 0.6712, 0.5938], ["O", 0.0875, 0.6467, 0.6068], ["N", 0.6412, 0.8636, 0.5459], ["O", 0.1335, 0.1592, 0.361], ["O", 0.4759, 0.2061, 0.6473], ["O", 0.1725, 0.2542, 0.7603], ["O", 0.3465, 0.1762, 0.7352], ["Mg", 0.0626, 0.801, 0.3413], ["O", 0.5312, 0.4186, 0.7091], ["Si", 0.5381, 0.3173, 0.8476], ["O", 0.3398, 0.4068, 0.3982], ["Si", 0.3289, 0.8795, 0.3325], ["O", 0.464, 0.3248, 0.8986], ["Si", 0.9871, 0.8394, 0.4799], ["Mg", 0.8803, 0.5849, 0.609], ["O", 0.8582, 0.3013, 0.7992], ["O", 0.5484, 0.6914, 0.6626], ["Si", 0.8661, 0.4395, 0.828], ["O", 0.8974, 0.0707, 0.5015], ["O", 0.2572, 0.9089, 0.6124], ["O", 0.9693, 0.6113, 0.3689], ["O", 0.3651, 0.2366, 0.5308], ["O", 0.858, 0.5564, 0.528], ["O", 0.8816, 0.2534, 0.7042], ["O", 0.6918, 0.5502, 0.5934], ["O", 0.4562, 0.5212, 0.2152], ["Mg", 0.005, 0.4625, 0.394], ["O", 0.6043, 0.5615, 0.5017], ["Si", 0.4991, 0.2531, 0.7026], ["Si", 0.9719, 0.0447, 0.3425], ["O", 0.5713, 0.2791, 0.3458], ["O", 0.172, 0.5574, 0.4326], ["Mg", 0.6973, 0.961, 0.62], ["O", 0.5245, 0.689, 0.2962], ["Mg", 0.2179, 0.7898, 0.5478], ["Mg", 0.6301, 0.2351, 0.4196], ["Si", 0.6229, 0.447, 0.3306], ["Mg", 0.8654, 0.4213, 0.7282], ["N", 0.0099, 0.5327, 0.8628], ["N", 0.3007, 0.7827, 0.776], ["Si", 0.8202, 0.4099, 0.2607], ["Si", 0.4722, 0.8249, 0.785], ["O", 0.6395, 0.9295, 0.3427], ["O", 0.1796, 0.6052, 0.5217], ["O", 0.9421, 0.8831, 0.341], ["O", 0.8869, 0.0057, 0.5919], ["Si", 0.18, 0.314, 0.3865], ["Si", 0.6113, 0.1713, 0.3167], ["O", 0.9847, 0.7971, 0.6375], ["Mg", 0.9751, 0.8331, 0.7207], ["O", 0.6989, 0.2401, 0.267], ["Si", 0.9725, 0.0886, 0.4481], ["O", 0.7225, 0.1525, 0.6296], ["O", 0.7045, 0.3568, 0.8552], ["Si", 0.4256, 0.7343, 0.6471], ["O", 0.37, 0.7583, 0.3491], ["Si", 0.2852, 0.6592, 0.4734], ["O", 0.9129, 0.3341, 0.5154], ["O", 0.5001, 0.9044, 0.6493], ["O", 0.7255, 0.1803, 0.3587], ["O", 0.4664, 0.1573, 0.8272], ["Mg", 0.2027, 0.6936, 0.8449], ["Mg", 0.173, 0.5904, 0.3001], ["O", 0.5346, 0.7389, 0.7549], ["Mg", 0.6738, 0.0787, 0.7063], ["Mg", 0.773, 0.7709, 0.3852], ["Mg", 0.553, 0.9494, 0.5007], ["O", 0.1699, 0.1756, 0.5976], ["O", 0.472, 0.0551, 0.5411], ["O", 0.9364, 0.1058, 0.2956], ["Mg", 0.6863, 0.5485, 0.7636], ["Si", 0.8642, 0.2961, 0.6466], ["O", 0.129, 0.845, 0.4955], ["O", 0.7501, 0.4893, 0.2899], ["O", 0.5843, 0.9899, 0.7767], ["O", 0.265, 0.4846, 0.2781], ["N", 0.6454, 0.3342, 0.52], ["H", 0.1955, 0.3483, 0.2031], ["H", 0.0627, 0.1999, 0.1947], ["H", 0.5394, 0.5172, 0.2068], ["H", 0.8824, 0.4383, 0.1818], ["H", 0.4325, 0.2417, 0.9185], ["H", 0.1648, 0.8752, 0.8899], ["H", 0.5218, 0.7716, 0.8633], ["H", 0.0007, 0.4914, 0.897]]}, "definitions": "The barrier for holes is the channel's valence edge less the insulator's, and that for electrons is the insulator's conduction edge less the channel's. By our own rule, the glass's valence edge passes over one filled level for every 20 anions, which in oxides usually puts it 0.2 to 0.7 eV under the highest, and with nitrogen can put it further. Its conduction edge passes over up to as many empty levels that are spread over fewer than ten atoms.", "run_times": ["r²SCAN and HSE06 on the channel in our DFT code, 2 runs (3 to 12 atoms): 22 to 28 s each on 16 vCPUs (AMD EPYC, Intel Xeon).", "melt, quench and vibrations of the glass with PET-MAD, 6 runs (126 atoms): 2,773 to 2,915 s each on 4 vCPUs (AMD EPYC).", "r²SCAN relaxation of the glass in our DFT code, 6 runs (126 atoms): 111 to 414 s each on 16 vCPUs (AMD EPYC).", "levels of the glass in our DFT code, once with HSE06 and twice with dielectric-dependent PBE0, 6 runs (126 atoms): 285 to 457 s each on 16 vCPUs (AMD EPYC).", "melt and quench of the film with PET-MAD, 16 runs (148 atoms): 2,473 to 2,885 s each on 4 vCPUs (AMD EPYC).", "relaxation of the sheet on the film with PET-MAD and D3, 16 runs (184 atoms): 605 to 832 s each on 4 vCPUs (AMD EPYC).", "r²SCAN+rVV10 relaxation of the stack in our DFT code, 16 runs (184 atoms): 73 to 186 s each on 16 vCPUs (AMD EPYC, Intel Xeon)."]}